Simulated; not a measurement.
{"formula": "Sr3Ta2MoO9", "space_group": "P-3m1", "property": "Bader charges", "method": {"name": "r²SCAN+U (U = 2.7 eV on Mo), with Bader's analysis of the density", "program": "our DFT code", "known_error": "In our tests on over 100 crystals, our DFT code's and VASP's mean charges of an element differed by 0.01 e in the median, and by about 0.3 e at most, in perchlorates, where our DFT code's match a calculation with all the electrons."}, "notes": ["A Bader charge is not an oxidation state: in a salt it's usually smaller, and in an alloy it also counts how the atoms share the space.", "Our own script averages the atoms' charges, and gives any maximum of the density on a bond between two like atoms of a non-metal or metalloid to those atoms.", "Electrons between the atoms, as in an electride, count as an atom's unless the density has a maximum there.", "The values leave out spin–orbit coupling.", "The remaining notes are on the crystal's structure and ground state.", "r²SCAN+U can choose the wrong magnetic order, or give one to a crystal that really has none."], "caution": "The crystal's structure or ground state is in some doubt; see the notes after the results.", "values": {"mean_charges_e": {"Sr": 1.64, "Ta": 2.81, "Mo": 1.93, "O": -1.39}, "mean_basin_volumes_Å3": {"Sr": 16.6, "Ta": 9.2, "Mo": 11.6, "O": 13.2}}, "structure": {"cell": {"a": 5.712, "c": 7.02}, "sites": [["Sr", "1a", 0, 0, 0], ["Sr", "2d", "1/3", "2/3", 0.3404], ["Ta", "2d", "1/3", "2/3", 0.8318], ["Mo", "1b", 0, 0, 0.5], ["O", "3e", 0.5, 0, 0], ["O", "6i", 0.1702, 0.8298, 0.6741]], "relaxed_in": "r²SCAN+U (U = 2.7 eV on Mo)", "starting_structure": "a calculated one from the Alexandria database"}, "ground_state": {"method": "r²SCAN+U", "program": "our DFT code", "energy_above_hull_meV_per_atom": 84, "magnetic_order": "ferromagnetic"}, "notes_on_the_results": {"notes": ["The remaining notes are on the crystal's structure and ground state.", "The lowest calculated mixture of competing phases rests on the fitted energy of Mo, with which that metal's compounds are usually off by 0.1 eV for each of its atoms, and seldom by over 0.3. Alloys and other metal-rich compounds of Mo are left out in r²SCAN+U, and one of them might lower the mixture.", "The Mo ions lie on a symmetry axis and, by a rough count from the net moment, may have their d level partly filled, and no run started from a Jahn–Teller distortion that alternates from ion to ion. So r²SCAN+U could have missed a gap that needs such a distortion, or an order of the orbitals or charges.", "The ground state's Fermi level lies about 0.9 eV above a gap of about 1.1 eV, with 1 electron between them for every 15 atoms.", "The crystal comes out as a metal with its U, which suits insulators: a U favours moments, and an order of charges or orbitals that would open a gap can be missed."]}, "run_times": {"this_property": ["Our DFT code, r²SCAN+U single point with Bader charges (15 atoms, 525 k-points, spin-polarised): 27 s on 16 vCPUs (AMD EPYC)."]}}